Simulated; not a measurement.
{"formula": "ZrSi2O6", "space_group": "C2/c", "property": "point defect", "of": {"defect": "interstitial H"}, "method": {"name": "HSE06 supercell at one k-point, with the atoms held where r²SCAN left them after a search in PBEsol, and corrected for its size", "program": "VASP 6.6.1, with our DFT code for the band gap and the permittivities, and pydefect 0.10.1 for the correction", "known_error": "Hydrogen's levels were 0.09 eV from measured ones on average in eight semiconductors, though in wide gaps it came out deep where a shallow state is also seen."}, "notes": ["Charges from +1 to −1 were calculated, in a supercell of 72 atoms whose images lie 9.9 Å apart. There, at one mean-value k-point, away from Γ, VASP relaxed eleven defect structures with PBEsol, and then, with r²SCAN, the best at each charge that the defect held. A relaxation stops, often at its first step in the second functional, once it is predicted to gain under 4 meV more in the first or 8 meV in the second, and that gain is counted. One that runs out of steps may have up to 50 meV left. The size correction (after Kumagai and Oba) uses a static permittivity of 6.6 to 8.1 by axis.", "Only its likeliest places were calculated, so a lower one may have been missed. Only the nearest neighbours are listed, so longer bonds may be left out.", "The remaining notes are on the crystal's structure and ground state.", "The gap in r²SCAN is typically 20 to 30% too narrow, by our tests."], "caution": "Some of these results are doubtful; see the notes after them.", "values": {"host_band_gap_eV": 6.79, "stable_charges": [1, -1], "transition_levels": [{"charges": "+1/-1", "above_valence_band_eV": 4.85, "below_conduction_band_eV": 1.93}]}, "structure": {"cell": {"a": 9.901, "b": 9.202, "c": 5.373, "beta": 109.2}, "sites": [["Zr", "4e", 0, 0.1175, 0.25], ["Si", "8f", 0.2011, 0.4208, 0.2432], ["O", "8f", 0.1228, 0.0643, 0.6418], ["O", "8f", 0.1447, 0.2553, 0.2124], ["O", "8f", 0.1442, 0.4998, 0.9595]], "relaxed_in": "r²SCAN", "starting_structure": "a calculated one from the Alexandria database"}, "ground_state": {"method": "r²SCAN", "program": "our DFT code", "energy_above_hull_meV_per_atom": 58, "magnetic_order": "none"}, "notes_on_the_results": {"notes": ["VASP then ran HSE06 on four of the defect's structures and on the perfect cell, with the atoms held. Those are the states that were stable in r²SCAN or might become so, and the hybrid hasn't tested any other charge. The valence-band top is the perfect cell's highest level, moved by r²SCAN's step from its k-point to the true top, and the gap of 6.8 eV is HSE06's by our DFT code.", "As the Fermi level rises through the gap, the defect's charge goes from +1 to −1. (+1/−1) lies 4.85 eV above the valence-band top and 1.93 eV below the conduction-band bottom. It takes more than one electron at once (negative U), and there the charge 0 lies 0.60 eV higher.", "Counting from the valence-band top, the study from r²SCAN's energies, in the same gap, has (+1/−1) at 4.75 eV.", "At a charge of +1, it has 1 O at 0.99 Å. At a charge of −1, it has 1 Zr at 1.83 Å.", "HSE06 often makes so wide a gap too narrow, by a few tenths of an eV or, in the widest, by over 2 eV, so levels may lie further from one edge or both than is given, and one just inside the true gap may be missed."]}, "run_times": {"this_property": ["Our DFT code, r²SCAN single point (18 atoms, 45 k-points): 8 s on 4 vCPUs (Intel Xeon 6975P-C).", "Our DFT code, HSE06 single point with band energies (18 atoms, 24 k-points, bands at 3 k-points): 52 s on 16 vCPUs (Intel Xeon).", "Our DFT code, r²SCAN single point with band energies (18 atoms, 90 k-points, bands at 4 k-points): 53 s on 4 vCPUs (AMD EPYC 7R43).", "Our DFT code, r²SCAN DFPT Γ-point phonons, permittivity and Born charges with their ground state (18 atoms, 45 k-points, further k-points of its own for the field's response): 26 s on 16 vCPUs (AMD EPYC).", "pydefect, finite-size charge corrections, 18 runs: 2 to 4 s each on 4 vCPUs, summing to 48 s.", "Its runs, timed or not, include those on the perfect crystal, and the semilocal search for the defect's structures."]}}